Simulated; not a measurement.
{"title": "P in place of N, by its depth in H-covered AlN(0001)-2×2 with N adatoms", "sort": "surface segregation", "process": "epitaxy on AlN from the vapour, or its doping, pretreatment or contamination", "equation": "P (deep) + N (shallow) → P (shallow) + N (deep)", "surface": "H-covered AlN(0001)-2×2 with N adatoms: the face that ends in Al, with one adatom over a hollow and one rest atom in each 2×2 unit. Each dangling bond bears H.", "series": [{"series": "surface segregation, as the crystal changes (dopant: P; its sublattice: anion sites; face: (0001)-2×2 with N adatoms; cover: H)", "what_changes": "the crystal", "here": "AlN"}, {"series": "surface segregation, as the dopant changes (its sublattice: anion sites; crystal: AlN; face: (0001)-2×2 with N adatoms; cover: H)", "what_changes": "the dopant", "here": "P"}, {"series": "surface segregation, as the face changes (dopant: P; its sublattice: anion sites; crystal: AlN; cover: H)", "what_changes": "the face", "here": "(0001)-2×2 with N adatoms"}], "method": {"slab": "The slab has 10 atomic layers, and was built at the bulk's r²SCAN+rVV10 lattice constants. Its lowest two layers are held, as is the underside's ending of H on three dangling bonds in four and BF₃ on the fourth. The top's reconstruction and cover were chosen, and weren't tested against others. The dopant was relaxed from the lattice's sites. No other form, such as an interstitial, was searched for. For this record DFT relaxed all but the 45 held atoms of the slab's 150 (Al₆₀B₃PN₆₂H₁₅F₉), in a periodic cell of 10.75 by 10.75 Å at 120° (1.00 nm²) that is 27.5 Å high. Any DFT that went into making the slab beforehand, as for its lattice constants, was done in our DFT code, another plane-wave PAW code.", "dft": "Plane-wave PAW DFT in VASP 6.6.1, with a cutoff of 500 eV, a 2×2 mesh of k-points shifted from Γ by 0.5 and 0.5 of a step, Gaussian smearing of 0.02 eV and a dipole correction. The PAW datasets are VASP's Al, B_GW, F_GW_new, H_GW, N_GW_new and P_h, whose projectors are applied in real space on slabs. Structures were converged on r²SCAN+rVV10's own forces, to 0.03 eV/Å unless a doubt says otherwise, by our optimiser, in which a learned potential only chooses the next point. Each energy is then a single point from a fresh start, with its total moment held at a whole number. Where a closed shell on a slab had orbitals that polarise easily, or a narrow gap, a start with opposed moments was tried too, and a triplet if that won, if the gap was narrow or, in r²SCAN+rVV10, if one atom had filled and empty levels close together. A molecule with a small gap was tried at other total moments. Other methods began from r²SCAN+rVV10's moments, and on a slab kept an open shell's total. The lowest state is given, and that search can miss a lower one. The values in HSE06-D3(BJ), rev-vdW-DF2 and RPBE are such single points on r²SCAN+rVV10's structures, and not those methods' own minima or saddles. RPBE has no dispersion term, so can put a state that dispersion binds, as it does a large adsorbed molecule, far too high. Short launches in RPBE start each run, seed its spins, and print the charges of r²SCAN+rVV10's orbitals, which they then hold still. Their energies and forces, of which VASP can warn, aren't used.", "search": "Each slab was relaxed by DFT from the built lattice, with no search for rebuilt forms, so a lower form may exist."}, "known_errors": ["This sort of step missed our check against measurements. Against 6 measured segregation enthalpies on Si(001) and Ge(001), r²SCAN+rVV10 was off by 0.29 eV on average (53% of their mean size), and too low in 4. On the same structures the error was 0.30 eV (53%) in HSE06-D3(BJ), 0.26 eV (47%) in rev-vdW-DF2, 0.28 eV (51%) in RPBE. Of 9 differences over 0.3 eV between those cases, r²SCAN+rVV10 had the right sign in 8, and was off by 0.39 eV (72%) on average. The references are all one laboratory's, from growth that may not have reached equilibrium, and no compound was checked. These checks, and any counts of repeated searches, are from calculations in our DFT code, another code. On our DFT code's structures for 81 cases, VASP's barriers and energies differed from that code's by a mean 0.016 eV in r²SCAN+rVV10 (1.4% of their mean size), by 0.009 eV or less in HSE06-D3(BJ) and RPBE (under 1%), and by 0.031 eV in rev-vdW-DF2 (3%). In the 38 quickest of 64 cases that were repeated whole, r²SCAN+rVV10's values differed by a median 0.013 eV (1%). But three of those searches ended with another path or site, and had values up to fourfold, or 1.5 eV, apart.", "In our DFT code, a finer k-mesh moved barriers and reaction energies by under 0.01 eV on average (under 1%), and by 0.17 eV at most.", "Segregation energies can depend more on the k-mesh than that average, where the dopant gives a carrier. A dopant can also give its carrier to the surface's own states, and its energy then needn't have levelled off by the deep reference's layer. Those tests were in our DFT code.", "Energies are electronic ones, extrapolated to no smearing, with no zero-point, thermal or entropy terms and no spin–orbit coupling. They hold for this slab and coverage, and the slab's size wasn't varied for this case."], "values": [{"quantity": "segregation energy to an adatom's place", "definition": "The neutral slab's energy with the P atom there, less that with it in the sixth atomic layer, so it's negative where the shallower site is favoured. There is one P atom to 100 Å² of the face, so neither state is the dilute bulk's. Where a layer has several such sites, the lowest counts. In a covered site the P atom starts bonded to that site's H.", "eV": {"r²SCAN+rVV10": -3.59, "HSE06-D3(BJ)": -3.3, "rev-vdW-DF2": -3.43, "RPBE": -3.47}, "agreement": "The slab's 3 methods with dispersion agree on the sign, and span 0.29 eV, or 8% of r²SCAN+rVV10's value. RPBE, without dispersion, has the same sign as r²SCAN+rVV10."}, {"quantity": "segregation energy to the second atomic layer", "definition": "As for the value before, at this site.", "eV": {"r²SCAN+rVV10": -4.11, "HSE06-D3(BJ)": -4.03, "rev-vdW-DF2": -3.71, "RPBE": -3.68}, "agreement": "The slab's 3 methods with dispersion agree on the sign, and span 0.40 eV, or 10% of r²SCAN+rVV10's value. RPBE, without dispersion, has the same sign as r²SCAN+rVV10."}, {"quantity": "segregation energy to the fourth atomic layer", "definition": "As for the value before, at this site.", "eV": {"r²SCAN+rVV10": -0.33, "HSE06-D3(BJ)": -0.33, "rev-vdW-DF2": -0.31, "RPBE": -0.31}, "agreement": "The slab's 3 methods with dispersion agree on the sign, and span 0.02 eV, or 6% of r²SCAN+rVV10's value. RPBE, without dispersion, has the same sign as r²SCAN+rVV10."}], "notes": ["HSE06-D3(BJ)'s exact exchange is on VASP's coarser grid (PRECFOCK = Fast). "], "states": {"about": "All of these are r²SCAN+rVV10's, unless a key names another method. An atom's number is its place in the cell, and a bonded neighbour is any atom within about 1.3 times the sum of the covalent radii, which at a saddle can be a mere contact. A slab's gap and edges are those of the whole thin slab at its k-points, surface states and underside included, so they aren't the material's own. Those points omit Γ, so they can overstate even the slab's gap, and serve only to compare states. The dipole is the whole cell's, and is positive where its positive end is on top. Bader's charges are from VASP's smooth valence density, in basins that critic2 found, and in tests lay up to 0.23 e from those of our DFT code (about 6% of Si's, and 10% of H's). ", "each": [{"state": "P in an adatom's place", "formula": "Al₆₀B₃PN₆₂H₁₅F₉", "forms_relaxed_by_dft": 1, "bonded_neighbours_Å": {"P143": "H149 1.41, Al6 2.44, Al7 2.44, Al10 2.44"}, "bader_charges_e": {"P143": -0.99}, "gap_eV": {"r²SCAN+rVV10": 3.71, "HSE06-D3(BJ)": 4.31}, "band_edges_from_the_vacuum_eV": {"r²SCAN+rVV10": {"highest_filled": -5.93, "lowest_empty": -2.22}, "HSE06-D3(BJ)": {"highest_filled": -6.31, "lowest_empty": -2.0}}, "dipole_e_Å": 0.78, "positions_Å": "Al6 3.55 3.16 18.65; Al7 0.96 4.66 18.65; Al10 3.55 6.15 18.65; P143 2.69 4.65 20.38; H149 2.69 4.65 21.79"}, {"state": "P in the second atomic layer", "formula": "Al₆₀B₃PN₆₂H₁₅F₉", "forms_relaxed_by_dft": 2, "bonded_neighbours_Å": {"P16": "Al6 2.27, Al1 2.27, Al4 2.28, Al28 2.62"}, "bader_charges_e": {"P16": -2.19}, "gap_eV": {"r²SCAN+rVV10": 4.22, "HSE06-D3(BJ)": 4.9}, "band_edges_from_the_vacuum_eV": {"r²SCAN+rVV10": {"highest_filled": -6.05, "lowest_empty": -1.82}, "HSE06-D3(BJ)": {"highest_filled": -6.49, "lowest_empty": -1.59}}, "dipole_e_Å": 0.94, "positions_Å": "Al1 3.34 -0.42 18.81; Al4 6.75 1.55 18.81; Al6 3.34 3.52 18.81; P16 4.48 1.55 18.76; Al28 4.48 1.55 16.14"}, {"state": "P in the fourth atomic layer", "formula": "Al₆₀B₃PN₆₂H₁₅F₉", "forms_relaxed_by_dft": 2, "bonded_neighbours_Å": {"P42": "Al32 2.19, Al29 2.19, Al28 2.20, Al54 2.22"}, "bader_charges_e": {"P42": -2.26}, "gap_eV": {"r²SCAN+rVV10": 3.69, "HSE06-D3(BJ)": 4.3}, "band_edges_from_the_vacuum_eV": {"r²SCAN+rVV10": {"highest_filled": -5.69, "lowest_empty": -2.0}, "HSE06-D3(BJ)": {"highest_filled": -6.09, "lowest_empty": -1.79}}, "dipole_e_Å": 1.02, "positions_Å": "Al28 4.63 1.30 16.40; Al29 1.51 3.09 16.19; Al32 4.63 4.89 16.19; P42 3.61 3.06 15.56; Al54 3.59 3.10 13.34"}, {"state": "P in the sixth atomic layer", "formula": "Al₆₀B₃PN₆₂H₁₅F₉", "forms_relaxed_by_dft": 2, "bonded_neighbours_Å": {"P65": "Al77 2.18, Al51 2.18, Al54 2.19, Al55 2.19, Al29 2.97"}, "bader_charges_e": {"P65": -2.27}, "gap_eV": {"r²SCAN+rVV10": 3.97, "HSE06-D3(BJ)": 4.6}, "band_edges_from_the_vacuum_eV": {"r²SCAN+rVV10": {"highest_filled": -5.95, "lowest_empty": -1.98}, "HSE06-D3(BJ)": {"highest_filled": -6.37, "lowest_empty": -1.77}}, "dipole_e_Å": 1.02, "positions_Å": "Al29 1.79 3.10 16.03; Al51 0.76 1.32 13.69; Al54 3.88 3.09 13.76; Al55 0.73 4.90 13.75; P65 1.81 3.13 13.06; Al77 1.79 3.11 10.88"}]}, "run_times": ["r²SCAN+rVV10 relaxation in VASP, with the learned potential PET-MAD choosing the steps, 7 runs (150 atoms): 941 to 1,658 s each on 32 vCPUs (AMD EPYC, Intel Xeon).", "r²SCAN+rVV10 single point in VASP, after a rough start in RPBE, 7 runs (150 atoms): 394 to 653 s each on 32 vCPUs (AMD EPYC).", "rev-vdW-DF2 single point in VASP, after a rough start in RPBE, 4 runs (150 atoms): 208 to 396 s each on 32 vCPUs (AMD EPYC, Intel Xeon).", "RPBE single point in VASP, after a rough start in RPBE, 4 runs (150 atoms): 285 to 334 s each on 32 vCPUs (AMD EPYC).", "HSE06-D3(BJ) single point in VASP, after a rough start in RPBE, 4 runs (150 atoms): 2,517 to 5,673 s each on 32 vCPUs (AMD EPYC, Intel Xeon)."]}